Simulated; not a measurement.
{"formula": "Lu2WO6", "space_group": "P2/c", "property": "point defect", "of": {"defect": "Nb on W's site"}, "method": {"name": "r²SCAN supercell at one k-point, searched from several starting structures in PBEsol, corrected for its size, and set against HSE06's band edges", "program": "VASP 6.6.1, with our DFT code for the band edges and the permittivity, and pydefect 0.10.1 for the correction", "known_error": "Twenty-four acceptors' levels were 0.26 eV from measured ones on average, and mostly too deep; formation energies were 0.5 eV off for Schottky and Frenkel pairs, nearly all in halides, and a like calculation of neutral oxygen vacancies was 0.8 eV off."}, "notes": ["Charges from +1 to −1 were calculated, in a supercell of 72 atoms whose images lie 9.2 Å apart. There, at one mean-value k-point, away from Γ, VASP relaxed nine defect structures with PBEsol, and then, with r²SCAN, the best at each charge that the defect held. A relaxation stops, often at its first step in the second functional, once it is predicted to gain under 4 meV more in the first or 8 meV in the second, and that gain is counted. One that runs out of steps may have up to 50 meV left. The size correction (after Kumagai and Oba) uses a static permittivity of 16 to 29 by axis.", "The band edges are HSE06's, by our DFT code, 4.7 eV apart. Aligned by the mean electrostatic potential, HSE06's valence-band top lies 0.84 eV below r²SCAN's, and its conduction-band bottom 0.44 eV above r²SCAN's, whose gap is 3.43 eV with the supercell's settings. These values leave out spin–orbit coupling, which narrows the ground state's gap by 0.16 eV. Unless it is said below, a deep level stays put while those edges move, so its depth changes by that edge's shift.", "Where Nb has a partly filled d or f shell, its levels are less sure, since r²SCAN misplaces such a shell.", "This Nb has no valence electron left to give once the defect's charge is −1, so at +1 the further holes are on the host's atoms. Only the nearest neighbours are listed, so longer bonds may be left out.", "The remaining notes are on the crystal's structure and ground state.", "In a wide-gap oxide of Ti, V, Nb, Ta, Mo or W, the gap in r²SCAN is typically 0 to 15% below the measured edge of absorption, by our tests.", "With spin–orbit coupling a gap in r²SCAN is usually too narrow, so it needn't be nearer the real one than the gap without."], "caution": "Some of these results are doubtful; see the notes after them.", "structure": {"cell": {"a": 7.536, "b": 5.258, "c": 11.195, "beta": 104.74}, "sites": [["Lu", "2e", 0, 0.1833, 0.25], ["Lu", "2f", 0.5, 0.2395, 0.25], ["Lu", "4g", 0.2963, 0.3167, 0.9213], ["W", "4g", 0.2213, 0.2438, 0.6132], ["O", "4g", 0.012, 0.142, 0.8863], ["O", "4g", 0.1326, 0.3466, 0.4499], ["O", "4g", 0.2105, 0.4827, 0.2291], ["O", "4g", 0.2894, 0.036, 0.7744], ["O", "4g", 0.3476, 0.0332, 0.0696], ["O", "4g", 0.4396, 0.4588, 0.604]], "relaxed_in": "r²SCAN", "starting_structure": "a measured one from the Crystallography Open Database"}, "values": {"stable_charges": null, "transition_levels": null}, "ground_state": {"method": "r²SCAN", "program": "our DFT code", "energy_above_hull_meV_per_atom": 0, "magnetic_order": "none"}, "notes_on_the_results": {"notes": ["The defect's levels aren't settled, since r²SCAN puts Lu's 4f levels so high that they make much of the valence-band top, and would take a hole that belongs elsewhere.", "What follows is what came out all the same, and none of it is settled. As the Fermi level rises through the gap, the defect's charge goes from +1 to 0, then −1. (+1/0) lies 0.78 eV above the valence-band top and 3.93 eV below the conduction-band bottom. (0/−1) lies 0.93 eV above the valence-band top and 3.79 eV below the conduction-band bottom: its hole traps itself on a single O (one with 2 Lu and 1 Nb neighbours). That comes from the closed shell's own orbital, counted from the band edge, which avoids the self-interaction that spreads such a carrier. This level moves with that edge, so HSE06's shift is no part of its depth.", "At a charge of −1, it has 6 O at 1.90 to 2.16 Å, where W had 6 O at 1.84 to 2.06 Å. At a charge of +1, it has 6 O at 1.91 to 2.07 Å, where W had 6 O at 1.84 to 2.06 Å, and lies 0.3 Å off the site, and one O atom has moved 0.8 Å off its site, and two O have formed a bond of 1.51 Å. At a charge of 0 the defect has the trapped hole. 66% of its orbital is on one O. The O's bond to Nb, of 1.90 Å, lengthens by 0.17 Å, and its 2 bonds to Lu, of 2.22 Å, lengthen by 0.06 Å.", "Formation energy, not settled: 0.65 eV with the Fermi level in mid-gap (1.30 eV at the valence-band top and −1.71 eV at the conduction-band bottom), under the conditions of growth that favour the defect most, with chemical potentials, counted from the elements at 0 K, of −8.11 eV for Nb and −6.85 eV for W, in equilibrium with O₂ gas at 1000 K and 1 bar, solid Lu₆WO₁₂ from the Materials Project and solid LuNbO₄ from the Materials Project. Where the energy is below zero, the defect would form until it had moved the Fermi level.", "At a charge of 0 the defect can capture an electron from the conduction-band bottom, which frees 3.79 eV. Its luminescence isn't settled, since its levels aren't, so these numbers are only for information. The atoms then move, by 2.6 amu^½ Å in mass-weighted distance, and give 1.04 eV to phonons, so the emission peaks at 2.75 eV. Of that relaxation, 0.31 eV is the correction for the cell's size, mostly for the ions' polarisation beyond it. The motion and its forces are only those within the cell. By the forces that set off that motion, the phonons' mean energy is 51 meV, and so the Huang–Rhys factor is 20. That makes the band 0.54 eV wide at half its height in the cold, and 0.62 eV at 300 K. The two states' parabolas cross 1.8 eV up, which is the classical barrier to capture without light. Any error in HSE06's gap passes into these energies.", "The remaining notes are on the crystal's structure and ground state.", "Learned potentials relaxed some other structures of this formula and put them higher, and DFT didn't calculate them, so one may still be lower.", "The ground state's band edges weren't searched for again with spin–orbit coupling, so its gap with that may be too wide."]}, "run_times": {"this_property": ["Our DFT code, r²SCAN single point (36 atoms, 24 k-points): 49 s on 4 vCPUs (Intel Xeon Platinum 8488C).", "Our DFT code, HSE06 single point with band energies (36 atoms, 12 k-points, bands at 3 k-points): 3.9 min on 16 vCPUs (AMD EPYC).", "Our DFT code, r²SCAN single point with band energies (36 atoms, 50 k-points, bands at 4 k-points): 32 s on 4 vCPUs (Intel Xeon 6975P-C).", "Our DFT code, r²SCAN DFPT Γ-point phonons, permittivity and Born charges with their ground state (36 atoms, 24 k-points, further k-points of its own for the field's response): 1.8 min on 16 vCPUs (AMD EPYC).", "pydefect, finite-size charge corrections, 17 runs: 2 to 3 s each on 4 vCPUs (AMD EPYC), summing to 45 s.", "Its runs, timed or not, include those on the perfect crystal, and any on an element, but not those behind its hull of competing phases."]}}